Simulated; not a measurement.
{"formula": "RhRuF6", "space_group": "R-3", "property": "magnetic ordering temperature, exchange couplings and magnons", "method": {"name": "r²SCAN fit to collinear orders' energies, with a classical Monte Carlo", "program": "The DFT code and UppASD 6.0.2", "known_error": "On insulators in our tests, it came within a quarter of the measured ordering temperature for 8 of 17, and was mostly too high."}, "notes": ["These values belong to the calculated collinear order, which may well not be the real one, and another order would have others.", "The couplings are from the energies of collinear orders, with the relaxed crystal held. 18 runs were made, in cells of up to 32 atoms. The k-meshes have 48 to 108 points.", "The magnons are from linear spin-wave theory without anisotropy.", "The Curie–Weiss temperature is much rougher than an ordering temperature, and can have the wrong sign where couplings compete.", "A coupling's neighbours are the number of such pairs that an atom of its first site has, on average.", "With the same couplings, quantum spins S would have mean-field and Curie–Weiss temperatures (S + 1)/S times as large as these classical ones.", "The remaining notes are on the crystal's structure and ground state.", "r²SCAN can choose the wrong magnetic order, or give one to a crystal that really has none."], "caution": "The crystal's structure or ground state is in some doubt; see the notes after the results.", "structure": {"cell": {"a": 4.935, "c": 13.653}, "sites": [["Rh", "3a", 0, 0, 0], ["Ru", "3b", 0, 0, 0.5], ["F", "18f", 0.0048, 0.3414, 0.2508]], "relaxed_in": "r²SCAN", "starting_structure": "a calculated one from the Open Quantum Materials Database"}, "values": {"neel_temperature_K": 3.4, "mean_field_temperature_K": 4.6, "curie_weiss_temperature_K": 1.1, "model_keeps_the_order": true, "magnon_bandwidth_meV": 4.4, "fastest_magnon_speed_km_per_s": 1.0, "slowest_magnon_speed_km_per_s": 0.81, "mean_spins_with_what_they_induce_μB": {"Ru": 1.0}, "chief_couplings": [{"pair": "Ru–Ru", "distance_Å": 4.94, "neighbours": 6, "spins": "67% opposed", "J_meV": -0.06}, {"pair": "Ru–Ru", "distance_Å": 5.37, "neighbours": 6, "spins": "67% opposed", "J_meV": -0.05}, {"pair": "Ru–Ru", "distance_Å": 7.29, "neighbours": 6, "spins": "parallel", "J_meV": 0.16}]}, "ground_state": {"method": "r²SCAN", "program": "dft", "energy_above_hull_meV_per_atom": 0, "magnetic_order": "antiferromagnetic", "kind_of_order_is_decided_in_this_method": false}, "notes_on_the_results": {"notes": ["They are fitted to E = −Σ J e·e over pairs of unit vectors, so a positive J favours parallel spins. There are 6 couplings, out to 8.8 Å, which take in those of longer bonds. Of the couplings, 3 are too small to tell from none, and taken as none. The fit misses the energies by 0.01 meV per spin, where those energies span 1.1 meV per spin.", "All of one atom's couplings add up to: Ru +1.20 meV. In such a sum each counts as positive where it favours this order. In the model, parallel spins lie 0.46 meV per spin above this order, with the structure held.", "In the model this order is stable against every small turn, so no spiral, canting or other order lies lower.", "The remaining notes are on the crystal's structure and ground state.", "The magnetic order is undecided, since the lowest states are too close to rank with confidence.", "Without a U, the gap in r²SCAN of a compound with moments on an open d shell can be several times too narrow.", "The ground state leaves out spin–orbit coupling, which is strong on Ru, and can change or remove the moments, and with them the order and any gap."]}, "run_times": {"this_property": ["r²SCAN single point, 16 runs (spin-polarised): from 12 s (16 atoms, 96 k-points) to 37 s (32 atoms, 60 k-points) on 16 vCPUs (AMD EPYC), summing to 6.2 min.", "r²SCAN single point, 2 runs (16 atoms, 108 k-points, spin-polarised): 12 to 17 s each on 4 vCPUs (AMD EPYC).", "UppASD, classical Heisenberg Monte Carlo temperature scan with the model's ground state and spin waves (2 spins and 18 couplings per cell, supercells of some thousands of spins): 23 s on 16 vCPUs (AMD EPYC).", "Together these used 1.8 vCPU-hours."]}}